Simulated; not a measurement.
{"formula": "Bi4NiS7", "space_group": "C2/m", "property": "refractive index and optical absorption", "method": {"name": "r²SCAN by independent particles, moved to HSE06's gap, without excitons, local fields, phonons or spin–orbit coupling", "program": "dft", "known_error": "In our test on PbTe, whose gap spin–orbit coupling nearly closes, this method falsely made it a solar cell of 28% efficiency."}, "notes": ["In a magnet one shift for all transitions is crude, and those within an ion's own shell, which colour many such crystals, are missing. With Bi, spin–orbit coupling could lower the edge by anything from almost nothing to about 1.2 eV, and no value from this spectrum is corrected for that. If p, d or f levels of Bi form a band edge, spin–orbit coupling mixes them, which can brighten a weak or forbidden transition, though not one that parity forbids, and can shrink the spread between polarisations.", "Spin–orbit coupling, which is left out, may change the gap and this spectrum.", "HSE06 can open a false gap in a magnetic chalcogenide, pnictide or intermetallic compound of V, Cr, Fe, Co or Ni that is really a metal, or make a real gap far too wide: in one of our tests three times the measured one.", "The onsets share the error of HSE06's gap. In our tests on 44 magnetic insulators of 3d metals, HSE06 missed the measured gap, mostly an edge of absorption, by 0.7 eV on average, and was usually too wide.", "The remaining notes are on the crystal's structure and ground state.", "Without spin–orbit coupling, the gap in r²SCAN of a compound of Pb, Bi or Po can be far wider than the real one, as it is in PbTe and Bi₂Te₃.", "With spin–orbit coupling a gap in r²SCAN is usually too narrow, so it needn't be nearer the real one than the gap without.", "r²SCAN can choose the wrong magnetic order, or give one to a crystal that really has none."], "caution": "Some of these results are doubtful; see the notes after them.", "values": {"refractive_index_at_long_wavelengths": 3.36, "electronic_permittivity": 11.3, "refractive_index_at_589_nm": 4.15, "refractive_index_at_589_nm_by_polarisation": {"nearly perpendicular to the ab plane": 3.59, "at 8° from a": 4.32, "along b": 4.48}, "birefringence_at_long_wavelengths": 0.447, "birefringence_at_589_nm": 0.884, "abbe_number": null, "onset_of_direct_absorption_at_1_per_μm_eV": 1.89, "onset_above_band_gap_eV": 0.13, "onset_of_direct_absorption_at_10_per_μm_eV": 2.36, "direct_absorption_at_589_nm_per_μm": 4.2, "efficiency_of_an_ideal_solar_cell_0.5_μm_thick_by_direct_absorption_percent": 22.6}, "structure": {"cell": {"a": 12.629, "b": 3.948, "c": 11.958, "beta": 104.12}, "sites": [["Bi", "4i", 0.12, 0, 0.4208], ["Bi", "4i", 0.3201, 0, 0.1583], ["Ni", "2a", 0, 0, 0], ["S", "2d", 0, 0.5, 0.5], ["S", "4i", 0.0289, 0, 0.8138], ["S", "4i", 0.2503, 0, 0.6388], ["S", "4i", 0.3594, 0, 0.9538]], "relaxed_in": "r²SCAN", "starting_structure": "a guess, made by putting other elements into another crystal's structure, and relaxing or resizing it with learned potentials"}, "ground_state": {"method": "r²SCAN", "program": "dft", "energy_above_hull_meV_per_atom": 28, "magnetic_order": "antiferromagnetic"}, "notes_on_the_results": {"notes": ["Spin–orbit coupling takes much of r²SCAN's gap, so this spectrum, which lacks it, may be far from the real one.", "Every transition is moved up by 0.66 eV, which makes the least direct gap 1.81 eV, as in HSE06. The band gap in HSE06 is 1.76 eV, and without phonons nothing is absorbed between the two.", "The transition across r²SCAN's least direct gap is weak: its Kane energy 2|p|²/m is 0.02 eV, as a mean over polarisations. The first transition at that point whose mean Kane energy is 1 eV or more lies 1.39 eV higher.", "Some polarisation reaches 1 per μm at 1.87 eV, and at 2.12 eV all of them do, a spread of 0.25 eV. The first polarisation lies at 13° from c and the last nearly perpendicular to the ab plane, 34° apart. In between, the strongest absorption falls back to 1.4 per μm, at 1.96 eV.", "Up to 9 eV, the mean ε₂, smoothed by 0.1 eV, has a peak of 22 at 3.7 eV.", "Light of 589 nm lies above the direct gap, so the index there is the real part of a complex one, which we haven't tested and which can change fast with the wavelength. The mean index rises by 0.3819 from 656 to 486 nm, for an Abbe number of 8.3, which doesn't count, since the crystal absorbs at or near those wavelengths.", "Sunlight (AM1.5G) offers 20.8 mA/cm² above the band gap of 1.76 eV, of which a film 500 nm thick on a mirror, with no reflection at its front, absorbs 16.8 by direct transitions. With only the radiative loss of a perfect absorber with that gap, a film's efficiency would be 22.6%."]}, "run_times": {"this_property": ["HSE06 single point with band energies (24 atoms, 18 k-points, bands at 12 k-points, spin-polarised): 59 s on 32 vCPUs (AMD EPYC).", "r²SCAN single point with independent-particle optics (24 atoms, 80 k-points, 20-point k-mesh for the optics, 236 bands, k·p interpolation between the k-points, spin-polarised): 91 s on 16 vCPUs (AMD EPYC).", "r²SCAN single point with independent-particle optics (24 atoms, 80 k-points, 1 k-point for the optics, 46 empty bands, spin-polarised): 54 s on 16 vCPUs (AMD EPYC).", "Together these used 70 vCPU-minutes."]}}